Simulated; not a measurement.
{"material": "amorphous SiO₂/largely crystalline HfO₂ with an oxide layer of 50% Ba and 50% Nb", "family": "dipole layers between amorphous silica and largely crystalline hafnia", "design": {"dopant": "Ba", "codopant": "Nb", "share": 50}, "added_cations_1e14_per_cm2": {"Ba": 3.63, "Nb": 3.63}, "method": "Learned potentials made this structure. NEP89 quenched the two films, and PET-MAD relaxed them, and then, with every mass set to 25 u, melted the middle of the stack at 5000 K, held it at 3200 K for 4.5 ps, cooled it to 1400 K in 9 ps and then to 100 K, and relaxed it. r²SCAN at 500 eV (PAW, Γ point, dipole correction) then relaxed it for up to 12 steps, towards 0.12 eV/Å. Atoms tagged 0 stayed where the potentials put them, and those tagged 2 moved as one body. The undoped stacks' and crystalline oxides' values were calculated beforehand in the DFT code, with the same PAW files. A threshold shift is the vacuum step of a blank, which is the same stack with a layer of HfO₂, less this stack's.", "check_against_measurements": "This method missed its check: for six elements, differences between mean shifts were 0.32 V off, where 0.25 was allowed and predicting no change gives 0.44. That supports a large change's direction, and not its size. The other quantities are unchecked. No measured shift was compared for Ba. No measured shift was compared for Nb.", "limits": "There is no silicon channel, gate metal or fixed charge, and the layer was put at the interface by hand. The potentials have no explicit long-range electrostatics. PET-MAD's energies favour large dipoles more than r²SCAN's do, so it probably exaggerates differences between layers. The slab's free faces can set its gap. The melt's height is fixed by an assumed volume for each oxide, which the added thickness mostly repeats.", "note": "This is one small glass. Its step scatters from glass to glass by 0.6 to 1.2 V, depending on the layer, so only the mean of many is a prediction. A state's shares are as the DFT code divides it among the atoms, and another division would give other shares.", "zero_of_the_shifts": "The blank only adds HfO₂ to HfO₂, which should shift nothing, yet its vacuum step lies 0.26 ± 0.05 V from that of the stack with no layer, for an unknown cause. So the zero of these shifts is unsure by about that much, and those from the blank were mostly more negative than the measured ones.", "threshold_shift_of_all_cells_V": {"mean": -0.804, "standard_error": 0.074, "cells": 128, "mean_from_the_stack_with_no_layer": -0.539}, "r2SCAN": {"vacuum_step_hafnia_less_silica_eV": -0.141, "slab_gap_eV": 3.155, "highest_filled_state_shares": {"O": 0.95, "Si": 0.0, "Hf": 0.04, "Ba": 0.0, "Nb": 0.0}, "lowest_empty_state_shares": {"O": 0.32, "Si": 0.01, "Hf": 0.01, "Ba": 0.0, "Nb": 0.66}, "threshold_shift_V": -1.478, "largest_force_left_eV_per_angstrom": 0.095, "dopants": {"Ba": {"effective_coordination_number": 5.75, "oxygen_bond_angstrom": 2.751, "share_of_its_oxygens_on_Si": 0.41, "share_of_its_oxygens_on_Hf": 0.5}, "Nb": {"effective_coordination_number": 4.06, "oxygen_bond_angstrom": 1.873, "share_of_its_oxygens_on_Si": 0.14, "share_of_its_oxygens_on_Hf": 0.43}}, "Si_O_Si_bridges": 44, "oxygens_on_one_Si": 8, "O_O_bonds": 0}, "structure_from_the_learned_potentials": {"cell_angstrom": [10.5, 10.5, 30.0], "elements": "O O O O O O Si Si O Si Si O Si Si O O O Si O O O O O Si O Si O O O O O O Si O O Si Si Si O Si O O O O Si O O O Si O O Si Si Si O Si O O O Si O Si O O O Si O O O Si O O O Hf O Hf O O Hf O O O O O Hf Hf O O O O O O Hf O Hf O O O O Hf O O O O O O Hf Hf Hf Hf O O Hf O O O Hf Hf O O O Hf O O O Hf Hf Hf O Hf O O O Hf Hf O O Hf O O O O O Hf Ba Nb O O O O O Ba O O Nb O O O O Nb O O Ba Ba O Nb", "tags": "0100101101011100000011111000011001011101100101010000111000100011111111112112211222121222121121121111222111121211222221222121222221211211121121111111111111111111111111", "positions_angstrom": [[6.141, 8.973, 7.497], [10.112, 4.866, 11.859], [9.391, 1.949, 9.257], [10.166, 5.298, 6.451], [1.009, 7.821, 10.096], [6.963, 2.756, 8.609], [8.345, 3.214, 9.366], [0.872, 10.131, 13.568], [1.742, 6.793, 5.679], [4.27, 8.482, 10.583], [8.683, 5.002, 7.057], [8.793, 0.46, 11.385], [8.852, 3.934, 12.263], [1.527, 10.255, 16.539], [5.403, 3.307, 6.652], [3.148, 7.397, 7.856], [1.824, 9.548, 8.18], [3.17, 6.574, 6.451], [3.683, 3.306, 8.629], [4.172, 9.455, 9.246], [3.027, 8.749, 11.576], [9.354, 2.566, 12.951], [5.917, 3.516, 12.718], [3.208, 3.557, 10.178], [4.111, 6.937, 10.2], [0.199, 6.823, 6.201], [8.494, 9.266, 6.773], [4.538, 7.1, 5.723], [6.724, 8.22, 5.202], [3.089, 2.233, 11.125], [1.737, 3.689, 12.836], [7.877, 6.436, 6.836], [0.592, 8.653, 8.767], [1.813, 4.394, 10.337], [10.077, 9.801, 9.25], [9.034, 0.416, 9.772], [1.602, 7.914, 11.604], [6.575, 7.242, 11.893], [7.638, 0.006, 9.011], [6.245, 4.767, 13.554], [7.873, 6.005, 15.634], [3.407, 5.007, 6.703], [8.854, 4.558, 8.63], [7.74, 8.507, 14.84], [5.357, 8.448, 6.14], [3.706, 4.502, 17.162], [4.016, 9.436, 6.482], [3.624, 1.997, 13.765], [8.147, 7.855, 5.991], [7.968, 3.675, 6.372], [6.979, 1.038, 6.664], [7.304, 10.127, 7.485], [2.475, 2.216, 12.712], [5.128, 5.701, 10.07], [8.093, 7.57, 12.288], [4.506, 4.257, 7.618], [0.11, 7.644, 7.603], [5.345, 5.358, 8.532], [5.932, 6.387, 13.166], [3.329, 9.028, 7.93], [9.567, 7.525, 5.223], [6.842, 2.643, 7.0], [8.043, 3.544, 10.913], [10.062, 4.134, 17.243], [0.719, 8.852, 12.569], [8.811, 0.999, 12.972], [4.405, 4.469, 10.794], [1.547, 9.609, 14.955], [6.546, 6.188, 10.658], [1.232, 4.853, 11.805], [5.678, 8.578, 11.448], [1.518, 0.889, 12.757], [10.354, 3.62, 24.796], [3.324, 9.422, 19.354], [10.296, 0.069, 21.108], [10.352, 10.31, 23.271], [5.102, 9.192, 22.984], [6.849, 2.586, 20.948], [5.09, 6.848, 20.635], [5.102, 6.47, 22.785], [5.103, 3.94, 22.975], [6.85, 3.62, 24.794], [3.362, 2.654, 20.901], [8.602, 9.195, 22.978], [5.074, 1.516, 20.666], [6.852, 5.058, 23.265], [10.355, 6.426, 24.736], [10.35, 1.176, 24.748], [8.659, 0.283, 19.063], [1.601, 9.19, 22.979], [10.393, 2.609, 20.926], [3.409, 5.349, 21.047], [1.601, 7.718, 24.368], [3.375, 0.1, 21.127], [3.333, 4.12, 19.414], [8.603, 3.945, 22.982], [10.29, 6.893, 14.398], [5.007, 0.275, 19.106], [6.795, 9.732, 17.265], [6.817, 9.416, 19.386], [5.11, 1.219, 22.787], [8.602, 6.472, 22.782], [3.349, 8.866, 24.798], [6.86, 0.089, 21.071], [3.337, 7.901, 20.858], [1.628, 5.441, 19.094], [6.855, 4.056, 19.556], [1.602, 2.471, 24.373], [8.593, 6.884, 20.703], [5.102, 7.719, 24.371], [9.969, 6.932, 17.226], [5.174, 7.14, 16.419], [10.354, 5.056, 23.265], [3.353, 6.423, 24.74], [1.607, 6.467, 22.782], [10.35, 8.867, 24.795], [3.352, 10.304, 23.27], [10.357, 9.374, 19.336], [6.852, 6.426, 24.739], [6.853, 8.868, 24.797], [8.603, 1.225, 22.787], [1.636, 1.507, 20.704], [1.604, 3.938, 22.978], [10.368, 7.882, 20.861], [3.354, 3.617, 24.795], [3.353, 5.056, 23.265], [8.601, 7.722, 24.367], [5.104, 2.472, 24.369], [3.355, 1.175, 24.74], [8.632, 1.486, 20.675], [1.598, 1.218, 22.79], [6.82, 7.908, 20.918], [1.486, 1.338, 16.367], [6.852, 10.31, 23.272], [10.464, 4.041, 19.476], [1.611, 8.135, 19.049], [8.539, 8.276, 19.166], [8.603, 2.472, 24.374], [5.096, 8.269, 19.102], [8.625, 2.983, 19.19], [6.857, 1.178, 24.747], [8.584, 5.522, 19.144], [5.106, 3.013, 19.128], [1.604, 6.787, 20.626], [5.52, 1.112, 12.243], [5.342, 5.298, 16.865], [1.73, 6.376, 12.146], [5.62, 4.672, 15.069], [1.594, 0.169, 19.275], [7.44, 0.932, 13.725], [5.197, 5.574, 18.997], [4.033, 1.676, 16.23], [9.868, 0.153, 13.894], [5.101, 9.881, 14.971], [8.888, 5.545, 17.203], [1.651, 2.94, 19.119], [10.358, 5.33, 21.08], [6.842, 5.363, 21.106], [0.152, 9.714, 17.245], [8.583, 6.948, 14.102], [6.939, 4.412, 17.438], [7.99, 4.901, 13.328], [1.843, 7.03, 16.58], [9.244, 1.401, 16.668], [2.903, 9.624, 17.194], [6.155, 8.783, 15.854]]}, "structure_after_r2SCAN": {"cell_angstrom": [10.5, 10.5, 30.0], "elements": "O O O O O O Si Si O Si Si O Si Si O O O Si O O O O O Si O Si O O O O O O Si O O Si Si Si O Si O O O O Si O O O Si O O Si Si Si O Si O O O Si O Si O O O Si O O O Si O O O Hf O Hf O O Hf O O O O O Hf Hf O O O O O O Hf O Hf O O O O Hf O O O O O O Hf Hf Hf Hf O O Hf O O O Hf Hf O O O Hf O O O Hf Hf Hf O Hf O O O Hf Hf O O Hf O O O O O Hf Ba Nb O O O O O Ba O O Nb O O O O Nb O O Ba Ba O Nb", "tags": "0100101101011100000011111000011001011101100101010000111000100011111111112112211222121222121121121111222111121211222221222121222221211211121121111111111111111111111111", "positions_angstrom": [[6.141, 8.973, 7.497], [10.182, 4.958, 11.744], [9.391, 1.949, 9.257], [10.166, 5.298, 6.451], [1.059, 7.832, 10.078], [6.963, 2.756, 8.609], [8.352, 3.214, 9.363], [0.97, 10.245, 13.474], [1.742, 6.793, 5.679], [4.325, 8.508, 10.577], [8.683, 5.002, 7.057], [8.808, 0.515, 11.387], [8.942, 4.026, 12.204], [1.703, 10.528, 16.33], [5.403, 3.307, 6.652], [3.148, 7.397, 7.856], [1.824, 9.548, 8.18], [3.17, 6.574, 6.451], [3.683, 3.306, 8.629], [4.172, 9.455, 9.246], [3.098, 8.781, 11.582], [9.493, 2.669, 12.875], [6.067, 3.609, 12.639], [3.261, 3.602, 10.177], [4.161, 6.966, 10.201], [0.199, 6.823, 6.201], [8.494, 9.266, 6.773], [4.538, 7.1, 5.723], [6.724, 8.22, 5.202], [3.151, 2.297, 11.123], [1.791, 3.797, 12.803], [7.877, 6.436, 6.836], [0.592, 8.653, 8.767], [1.887, 4.474, 10.298], [10.077, 9.801, 9.25], [9.036, 0.42, 9.775], [1.659, 7.98, 11.58], [6.694, 7.312, 11.747], [7.638, 0.006, 9.011], [6.378, 4.87, 13.467], [7.905, 6.345, 15.482], [3.407, 5.007, 6.703], [8.854, 4.558, 8.63], [7.821, 8.77, 14.517], [5.357, 8.448, 6.14], [3.844, 4.909, 16.997], [4.016, 9.436, 6.482], [3.708, 2.172, 13.748], [8.147, 7.855, 5.991], [7.968, 3.675, 6.372], [6.979, 1.038, 6.664], [7.304, 10.127, 7.485], [2.551, 2.335, 12.703], [5.171, 5.728, 10.062], [8.225, 7.648, 12.056], [4.506, 4.257, 7.618], [0.11, 7.644, 7.603], [5.345, 5.358, 8.532], [6.077, 6.483, 13.035], [3.329, 9.028, 7.93], [9.567, 7.525, 5.223], [6.842, 2.643, 7.0], [8.094, 3.59, 10.895], [10.262, 4.51, 17.027], [0.766, 8.973, 12.473], [8.909, 1.122, 12.951], [4.461, 4.504, 10.798], [1.705, 9.733, 14.82], [6.618, 6.235, 10.539], [1.299, 4.94, 11.754], [5.767, 8.638, 11.359], [1.616, 1.001, 12.685], [10.537, 4.043, 24.57], [3.506, 9.797, 19.152], [10.477, 0.481, 20.878], [10.536, 10.734, 23.045], [5.286, 9.616, 22.757], [7.023, 2.99, 20.739], [5.275, 7.248, 20.422], [5.285, 6.894, 22.558], [5.286, 4.364, 22.748], [7.034, 4.044, 24.568], [3.545, 3.059, 20.682], [8.786, 9.619, 22.752], [5.255, 1.909, 20.436], [7.036, 5.482, 23.038], [10.538, 6.85, 24.51], [10.534, 1.6, 24.522], [8.837, 0.664, 18.832], [1.785, 9.614, 22.753], [10.579, 3.012, 20.699], [3.596, 5.76, 20.824], [1.785, 8.142, 24.142], [3.564, 0.509, 20.895], [3.511, 4.51, 19.214], [8.787, 4.369, 22.756], [10.372, 7.022, 14.248], [5.178, 0.669, 18.859], [6.954, 10.047, 17.011], [7.001, 9.796, 19.161], [5.294, 1.643, 22.561], [8.786, 6.896, 22.555], [3.533, 9.29, 24.572], [7.037, 0.497, 20.827], [3.52, 8.306, 20.65], [1.81, 5.827, 18.883], [7.04, 4.439, 19.358], [1.786, 2.895, 24.146], [8.77, 7.28, 20.484], [5.285, 8.143, 24.145], [10.065, 7.305, 17.018], [5.319, 7.455, 16.159], [10.538, 5.48, 23.039], [3.536, 6.847, 24.514], [1.79, 6.891, 22.556], [10.534, 9.291, 24.569], [3.536, 10.728, 23.044], [10.53, 9.755, 19.13], [7.035, 6.85, 24.513], [7.036, 9.292, 24.57], [8.787, 1.648, 22.561], [1.817, 1.9, 20.477], [1.788, 4.362, 22.752], [10.546, 8.284, 20.644], [3.537, 4.041, 24.569], [3.537, 5.48, 23.039], [8.785, 8.146, 24.14], [5.287, 2.896, 24.143], [3.538, 1.599, 24.513], [8.811, 1.88, 20.448], [1.782, 1.642, 22.564], [6.997, 8.322, 20.697], [1.636, 1.594, 16.05], [7.036, 10.734, 23.046], [10.648, 4.429, 19.263], [1.793, 8.508, 18.841], [8.716, 8.653, 18.946], [8.786, 2.896, 24.147], [5.276, 8.643, 18.875], [8.806, 3.367, 18.975], [7.04, 1.601, 24.521], [8.762, 5.897, 18.936], [5.284, 3.392, 18.894], [1.783, 7.182, 20.417], [5.577, 1.15, 12.372], [5.511, 5.64, 16.689], [1.805, 6.45, 12.124], [5.737, 4.811, 14.961], [1.775, 0.556, 19.049], [7.579, 1.138, 13.774], [5.394, 5.952, 18.786], [4.201, 1.986, 16.246], [9.978, 0.268, 13.836], [5.223, 10.187, 14.732], [9.04, 5.883, 17.001], [1.84, 3.32, 18.885], [10.54, 5.739, 20.851], [7.03, 5.778, 20.884], [0.331, 10.031, 17.056], [8.673, 7.149, 13.923], [7.121, 4.763, 17.261], [8.118, 5.008, 13.272], [2.0, 7.275, 16.472], [9.445, 1.746, 16.452], [3.099, 9.981, 17.003], [6.298, 9.101, 15.609]]}, "run_times": ["melt and quench of 2 cells with the learned potential PET-MAD, 64 runs (166 atoms): 2,887 to 5,037 s each on 4 vCPUs (AMD EPYC, Intel Xeon).", "r²SCAN relaxation, 128 runs (166 atoms): 111 to 1,310 s each on 16 vCPUs (AMD EPYC, Intel Xeon).", "HSE06 single point, 4 runs (166 atoms): 377 to 458 s each on 16 vCPUs (AMD EPYC)."]}